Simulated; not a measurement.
{"film": "amorphous SnO₂", "defect": "one added H", "series": "Added H atoms in amorphous SnO₂, from site to site", "method": "Plane-wave PAW DFT in our DFT code, at the one k-point (¼, ¼, ¼) and at the film's own fixed lattice. r²SCAN found the structures, with the middle of a smooth cutoff at 330 eV in the searches and then at 540 eV. HSE06, DD-PBE0 and HISS are single points at those structures, at 510 eV. DD-PBE0 has 1/ε∞ = 0.259 of exact exchange, by the film's calculated ε∞, and HISS is a double range-separated hybrid. An even number of electrons was relaxed without spin, and then tested for a lower magnetic state in r²SCAN, but in the hybrids only at saddles with a narrow gap. \"HSE06, relaxed\" is no single point, but has each structure converged again in HSE06. At each charge DFT relaxed starting structures about the site, and for a full shell that stayed there a learned potential proposed more. The lowest form at the site was taken, which needn't be the lowest in the cell. Where hops were searched, it then settled, step by step, into any lower minimum that it reaches with its electrons kept, either over less than 0.2 eV or, if that minimum is no hop away, by a way no higher than its lowest hop. Values are for the settled form unless they say otherwise. H was searched throughout one sphere, of radius 3.5 Å about an O, so its forms lie at different places. At +1 it's a hydroxyl. At −1 it was searched as H⁻ on metal, and separately as a hydroxyl beside two electrons that metals trap within 4.2 Å of the H, and a level takes the lower of those in each method unless it says otherwise. That second search mostly began by drawing two metals together as the O between them made way, or by making room for a lone pair on any Sn, Sb or Ge. It had no learned potential, hops or settling, so how fast its form arises is unknown, and charge 0 wasn't started from it. A formation energy has the Fermi level at the conduction edge, counts O from ½O₂ and H from ½H₂ at rest, and has Kumagai and Oba's correction for a charge's images. A level (q/q′) is the Fermi level at which those charges tie. Levels are counted from the same method's conduction edge in the perfect cell, with its atoms at rest, so a negative one is in the gap and a positive one in the band. That edge is at Γ, from a 2×2×2 mesh. Electrons that spread over more than a quarter of the atoms are the band's, and give no value. Atoms' shares and charges, lengths and harmonic wavenumbers are r²SCAN's. A free energy adds the ideal gas and three modes for each atom that comes or goes, and no other change in the film's vibrations or edges. To see whether the glass itself had relaxed, each full shell's form was undone, with any missing O put back in the best of up to 25 holes. A form one hop away wasn't, and may include such a gain. It's the end of one of the lowest few hops, and others may end lower. A metal counts as bonded to O and to H within 2.6 and 2.35 Å for Sn. A bond to O is broken or made if it passes that by 0.15 Å on both sides. Coordinates are in Å from the O, the vacant site, the H or the middle of two H.", "film's_making": "The film is modelled by 6 cubic and periodic cells of 156 atoms, with no surface and no hydrogen of their own. They're fully oxidised (Sn at +4), so no cation dopes them, and they have no carriers. A learned potential cooled each from a melt, at 30 K/ps from 1,900 to 700 K, at no pressure. r²SCAN relaxed the cells to zero pressure, though a cube keeps a shear stress, mostly of 1 to 2 GPa, and aged them: it put a vacancy (neutral, and +2) or a proton at each O, or a hydride beside each metal atom, relaxed, undid that and relaxed again, and kept forms that were over 0.04 eV lower with no O–O or metal–metal bond. A wider search can still find lower ones. A sputtered or ALD film isn't made so, and its structure may differ.", "known_errors": "A random sample of defects was repeated, across some tens of amorphous oxides of In or Sn with various other cations. At the same structures, 34 r²SCAN levels differed in VASP by 0.03 eV, and 70 formation energies by 0.05 (root mean squares; 2 and 4% of the gap). From each method's conduction edge, 136 levels lay on average 0.53 eV higher in r²SCAN than in the RPA with G₀W₀'s edge, and 0.38 higher in HSE06 (20 and 14% of G₀W₀'s gap). DD-PBE0's and HISS's differed from the RPA's by 2 and 4% of it (root mean squares), though their gaps are 19 and 23% wider. None of those was a one-electron level, or that of a hydroxyl's own search. At 16 sites in ten oxides with other cations than In, Ga and Zn, about 50% more starts were added to r²SCAN's search for a hydroxyl at −1. Fourteen kept their energy within 0.05 eV. One came out 0.09 eV higher, and one 0.74 lower, which lowers its level by about a third of r²SCAN's gap. The following tests are of the same methods in amorphous In–Ga–Zn oxides. At 34 sites r²SCAN's search was repeated with twice the effort and another seed. Of their 60 forms, 49 kept their energy within 0.05 eV. Seven came out lower, by up to 0.4 eV (about 30% of r²SCAN's gap), and four higher, by up to 0.75. Forms in five compositions were relaxed again in cells eight times as large, in r²SCAN at the lower cutoff and with no new search. Some bare vacancies then gave their electrons to the band, and fell by 0.4 to 1.5 eV (30% of r²SCAN's gap or more), so the small cell can hold forms that a film wouldn't. They were all three neutral ones whose filled level lay within 0.3 eV of the conduction edge, three of 13 from there to 0.7, and seven of nine at +1 within 0.6, but none of 13 deeper forms. With electrons kept at the defect, 39 levels moved by 0.05 eV (root mean square; 4% of that gap), and 81 formation energies by 0.06, but 20 others, in which more than five atoms move over 0.5 Å, by 0.18 (15%). Those tests were made before the hydroxyl was searched at −1. With about twice the starts its energy stayed within 0.05 eV at 17 of 24 sites, fell at six, by up to 0.3 eV (about 25% of r²SCAN's gap), and rose at one, by 0.4. A site then also starts from the whole cell's other minima, which lowered about one in eight, by a median of 0.3 eV and up to 1.2. Others may be missed by as much. In cells eight times as large, 20 forms with two electrons trapped beside one H were relaxed again too. Five of the nine whose filled level lay over r²SCAN's conduction edge or within 0.3 eV of it gave them to the band, but none of 11 deeper ones. With their electrons kept, their levels moved by 0.05 eV (root mean square; 3% of r²SCAN's gap). With the hydroxyl, 13 r²SCAN levels differed in VASP by 0.02 eV (2% of the gap), and 11 lay on average 0.57 eV over the RPA's, HSE06's 0.36 over, DD-PBE0's 0.04 under and HISS's 0.06 over (19, 12, 1 and 2% of G₀W₀'s gap). The correction for images puts its whole charge at the H, which by a model of two point charges lowers its level by about 0.02 eV.", "lab_check": "Nothing that this method gives for defects in this film has been checked against measurements. Against six measured amorphous oxides with Sn or Mg, HSE06's gaps were on average 31% too narrow, and HISS's and DD-PBE0's 12 and 15% off (root mean squares). What follows is of the same method in oxides of In, Ga and Zn alone. We found no measured thermodynamic level or formation energy of this defect in an amorphous film, so those and their trends with composition are unchecked. r²SCAN and HSE06 make H a shallow donor in crystalline ZnO, In₂O₃ and β-Ga₂O₃, as H or muonium is observed to be, while DD-PBE0 and HISS put its (+1/−1) level 0.3 eV under β-Ga₂O₃'s conduction edge. In dense amorphous InGaZnO₄ each method makes the lowest H⁺ stabler than the lowest H⁻ up to the conduction edge, in all eight cells, and in HSE06 no neutral atom was stable at any of 58 sites, as measured carriers and muons imply. A hydroxyl beside two trapped electrons, which was searched after that check, is stabler than the cell's lowest H⁺ at the edge in one of them in DD-PBE0 and HISS, and in none in r²SCAN or HSE06. With no bar set, H⁻'s filled level there (at the 50 or so sites where it stood out from the valence band) was on average 27% shallower in HSE06 than a measured state that grows with H but may be OH's, and 3 to 6% deeper in HISS and DD-PBE0. Five of hydrogen's harmonic wavenumbers in crystalline ZnO and In₂O₃ were 5.3% from measured ones in r²SCAN (root mean square, with the stretches' anharmonicity taken out), which just misses our bar of 5%. HSE06's gap of amorphous InGaZnO₄ is 21% under measured ones, and DD-PBE0's and HISS's are 8 to 9% over.", "cell": {"atoms": "Sn52 O104", "side_Å": 12.63, "film's_density_g/cm³": 6.41}, "site": "cell 2, site 63, an O that was chosen at random, apart from its cell's others", "cell's_gap_eV": {"r²SCAN": 0.89, "HSE06": 1.85, "DD-PBE0": 2.64, "HISS": 2.8, "HSE06, relaxed": 1.91}, "calculated_static_permittivity_in_the_correction": 13.4, "charges": [{"charge": "+1", "starting_structures": "60, of which 9 went to another place or bonding", "hydrogen_is": "a hydroxyl", "hydrogen": [{"nearest_O_Å": 0.998, "next_O_Å": 1.77, "between_those_O_Å": 2.73, "nearest_O's_metals": "Sn at 2.08 Å (6 O), Sn at 2.09 Å (6 O)", "Bader_charge_e": 0.64}], "from_the_chosen_site_Å": 4.92, "film's_change": {"furthest_move": "O by 0.43 Å"}, "atoms_within_3.5_Å_xyz": "H 0.00 0.00 0.00; O 0.52 0.63 0.57; O -0.42 -1.21 -1.21; Sn 2.44 -0.15 0.77; Sn -0.64 2.14 1.44; O 2.43 -0.05 -1.41; O -1.21 2.55 -0.62; Sn 0.93 -0.90 -2.62; O -0.60 -0.87 2.74; O 0.37 1.01 -2.88; O 2.18 -2.15 0.44; O -2.34 0.99 1.79; O -2.62 -1.69 0.59; Sn -1.41 -2.86 -0.75; Sn -3.42 0.29 0.28; O -0.43 -3.32 0.99", "H's_wavenumbers_cm⁻¹": [3108, 1255, 725], "formation_energy_eV": {"r²SCAN": -1.78, "HSE06": -1.68, "DD-PBE0": -1.34, "HISS": -1.33, "HSE06, relaxed": -1.62}, "of_which_the_images'_correction_in_r²SCAN_eV": 0.12, "a_lower_form_one_hop_away": {"hop": "the proton moves to another O", "barrier_in_r²SCAN_eV": 1.04, "formation_energy_eV": {"r²SCAN": -1.94, "HSE06": -1.82, "DD-PBE0": -1.49, "HISS": -1.52, "HSE06, relaxed": -1.77}}, "to_add_for_a_free_energy_eV": {"for its H, against 0.05 bar of H₂": {"100 °C": 0.43}}}, {"charge": "0", "searched_without": "any start from the hydroxyl beside trapped electrons, which with one electron may be a form too, and the lowest", "starting_structures": "2, of which 2 gave electrons to the conduction band", "no_form": "r²SCAN found none here, and the hybrids weren't tried."}, {"charge": "−1", "searched_as": "H⁻ on metal", "starting_structures": "45, of which 29 gave electrons to the conduction band", "hydrogen_is": "H on metal", "hydrogen": [{"nearest_O_Å": 2.319, "its_metals": "Sn at 1.72 Å (5 O)", "Bader_charge_e": -0.32}], "from_the_chosen_site_Å": 2.92, "film's_change": {"furthest_move": "O by 1.45 Å", "move_over_0.5_Å": "1 O", "bonds_made": "2 Sn–O"}, "atoms_within_3.5_Å_xyz": "H 0.00 0.00 0.00; Sn -1.28 -0.91 -0.69; O 1.79 -1.17 0.91; O -2.09 -0.66 1.38; O -1.67 0.84 -1.86; O 1.22 0.25 -2.58; O -0.75 -2.77 0.15; O 2.62 1.20 -0.68; Sn -1.24 0.45 2.70; O -0.86 -1.67 -2.48; Sn 0.83 -2.76 1.49; O 1.03 2.66 1.55; O -0.18 -1.52 2.87; Sn 3.15 -0.74 -0.39; O 0.42 2.93 -1.37; O -1.71 2.32 1.72; Sn -0.14 1.66 -2.92", "H's_wavenumbers_cm⁻¹": [1858, 746, 623], "highest_filled_Kohn–Sham_level_with_over_8%_on_H,_where_near_or_over_the_valence_edge_eV": {"r²SCAN": -0.67, "HSE06": -1.35, "DD-PBE0": -2.13, "HISS": -2.2, "HSE06, relaxed": -1.46}, "formation_energy_eV": {"r²SCAN": 2.3, "HSE06": 2.24, "DD-PBE0": 1.9, "HISS": 1.95, "HSE06, relaxed": 2.19}, "of_which_the_images'_correction_in_r²SCAN_eV": 0.09, "a_lower_form_one_hop_away": {"hop": "H moves among the metals", "barrier_in_r²SCAN_eV": 0.2, "formation_energy_eV": {"r²SCAN": 1.9, "HSE06": 1.8, "DD-PBE0": 1.45, "HISS": 1.44, "HSE06, relaxed": 1.75}}, "to_add_for_a_free_energy_eV": {"for its H, against 0.05 bar of H₂": {"100 °C": 0.31, "250 °C": 0.43}}}, {"charge": "−1", "searched_as": "a hydroxyl beside two trapped electrons", "starting_structures": "128, of which 101 gave electrons to the conduction band, 10 went to another place or bonding and 4 trapped their charge elsewhere in the film", "hydrogen_is": "a hydroxyl", "hydrogen": [{"nearest_O_Å": 0.988, "next_O_Å": 1.7, "between_those_O_Å": 2.64, "nearest_O's_metals": "Sn at 2.07 Å (5 O), Sn at 2.13 Å (6 O)", "Bader_charge_e": 0.64}], "trapped_electrons": {"in_a_bond_or_lone_pair_whose_level_is_mixed_with_r²SCAN's_highest_valence_state,_or_lies_under_it": "Sn with 4 O (and gains 0.69 e), Sn with 5 O (and gains 0.53 e)", "closest_of_those_metals": "Sn–Sn at 2.97 Å, against 3.59 in the perfect film"}, "from_the_chosen_site_Å": 2.58, "film's_change": {"furthest_move": "O by 1.95 Å", "move_over_0.5_Å": "4 O and 1 Sn", "bonds_broken": "3 Sn–O", "bonds_made": "5 Sn–O"}, "atoms_within_3.5_Å_xyz": "H 0.00 0.00 0.00; O -0.70 -0.52 0.45; O 1.56 0.46 -0.47; O 0.35 -0.44 -2.46; O 0.16 1.95 1.69; O -0.42 2.25 -1.23; Sn 2.25 -1.48 -0.17; Sn 1.27 2.41 0.05; Sn -1.51 -0.07 2.30; Sn -2.24 -1.61 -0.55; O -2.50 0.13 -1.67; Sn -0.99 0.98 -2.79; Sn 2.09 0.81 -2.50; Sn 0.34 -3.12 1.40; O -2.90 -1.17 1.50", "H's_wavenumbers_cm⁻¹": [3225, 1082, 782], "trapped_electrons'_Kohn–Sham_level_eV": {"HSE06": -1.31, "DD-PBE0": -2.05, "HISS": -1.94, "HSE06, relaxed": -1.41}, "formation_energy_eV": {"r²SCAN": 1.24, "HSE06": 1.2, "DD-PBE0": 0.87, "HISS": 1.11, "HSE06, relaxed": 1.14}, "of_which_the_images'_correction_in_r²SCAN_eV": 0.05, "to_add_for_a_free_energy_eV": {"for its H, against 0.05 bar of H₂": {"100 °C": 0.43}}, "relaxed_at_+1,_in_r²SCAN_at_the_lower_cutoff": {"over_the_form_given_at_+1_eV": 2.56, "film's_furthest_atom_from_its_first_place_Å": 1.59}}], "level_(+1/−1)_from_the_conduction_edge_eV": {"r²SCAN": 1.51, "HSE06": 1.44, "DD-PBE0": 1.1, "HISS": 1.22, "HSE06, relaxed": 1.38}, "that_level_with_each_form_at_−1_eV": {"searched as H⁻ on metal": {"r²SCAN": 2.04, "HSE06": 1.96, "DD-PBE0": 1.62, "HISS": 1.64, "HSE06, relaxed": 1.91}, "searched as a hydroxyl beside two trapped electrons": {"r²SCAN": 1.51, "HSE06": 1.44, "DD-PBE0": 1.1, "HISS": 1.22, "HSE06, relaxed": 1.38}}, "that_level_with_the_lower_forms_one_hop_away_eV": {"r²SCAN": 1.59, "HSE06": 1.51, "DD-PBE0": 1.18, "HISS": 1.32, "HSE06, relaxed": 1.46}, "stable_charge_at_the_conduction_edge,_before_any_hop": {"r²SCAN": "+1", "HSE06": "+1", "DD-PBE0": "+1", "HISS": "+1", "HSE06, relaxed": "+1"}, "those_methods_agree_on_it": true, "notes": ["At charge +1, it settled outside the places or the bonding that were searched, and the values are for where it went."], "note_on_the_runs": "A run of rough relaxations has up to four, with the time of all and the steps of the longest.", "run_times": ["rough r²SCAN relaxations of a search, in our DFT code, 69 runs (156 to 157 atoms): 72 to 2,615 s each on 4 vCPUs (AMD EPYC, Intel Xeon).", "relaxations with a learned potential, and not DFT, 2 runs (157 atoms): 8 to 9 s each on one shared H100.", "r²SCAN relaxation and single point, in our DFT code, 5 runs (156 to 157 atoms): 198 to 613 s each on 8 vCPUs (AMD EPYC, Intel Xeon).", "single points in HSE06, DD-PBE0, HISS, with the search for lower states, in our DFT code, 4 runs (156 to 157 atoms): 48 to 56 s each on one H100.", "HSE06 relaxation and single point, in our DFT code, 4 runs (156 to 157 atoms): 21 to 30 s each on one H100.", "r²SCAN force constants by finite differences, in our DFT code, 3 runs (157 atoms): 165 to 657 s each on 8 vCPUs (AMD EPYC, Intel Xeon).", "the molecule H₂ in each method, in our DFT code (2 atoms): 61 s on one H200.", "single points in r²SCAN, HSE06, DD-PBE0, HISS, with the search for lower states, in our DFT code (156 atoms): 4,102 s on 32 vCPUs (Intel Xeon).", "single points in HSE06, with the search for lower states, in our DFT code (156 atoms): 39 s on one H100."]}